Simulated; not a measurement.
{"formula": "GdMoO4", "space_group": "I4_1/amd", "property": "surface energy and band edges", "of": {"face": "(1 0 1)", "termination": "Gd, with 2 O at 0.32 Å beneath it as cut"}, "method": {"name": "r²SCAN+U (U = 2.7 eV on Mo) on a slab, with HSE06 for the band edges that are marked so", "program": "dft", "known_error": "Magnets with a gap are untested, and on ten faces of other crystals ionisation energies were on average 0.8 eV too low in r²SCAN and 0.4 eV off in HSE06, and up to 1.7 and 1.1 too low. No slab in those tests had a U."}, "notes": ["The slab was started in the crystal's magnetic order, and no other was tried at the face.", "The moments are sizes, for each element's outermost atoms, however deep those lie. Each is within a sphere whose radius is about 0.4 of its atom's shortest bond, so a change in that bond at the face changes the value by that alone.", "The cut breaks 16.7 Gd–O (2.33 to 2.49 Å) bonds per nm², for the two new faces together.", "The slab is bare and stoichiometric. A learned potential (PET-OMat, with Tb for Gd) chose its cut and starting positions, from which r²SCAN+U relaxed it, with its middle held. A reconstruction may have been missed.", "The remaining notes are on the crystal's structure and ground state.", "The gap in r²SCAN+U may be too narrow, but a U on Mo or W can also open a gap in a crystal that is really a metal.", "r²SCAN+U can choose the wrong magnetic order, or give one to a crystal that really has none."], "caution": "Some of these results are doubtful; see the notes after them.", "structure": {"origin_choice": 2, "cell": {"a": 7.276, "c": 6.691}, "sites": [["Gd", "4a", 0, 0.75, 0.125], ["Mo", "4b", 0, 0.25, 0.375], ["O", "16h", 0, 0.0654, 0.189]], "relaxed_in": "r²SCAN+U (U = 2.7 eV on Mo)", "starting_structure": "a guess, made by putting other elements into another crystal's structure, and relaxing or resizing it with learned potentials", "slab": {"atoms": 120, "thickness_A": 24.6, "surface_cell": {"a": 7.28, "b": 9.89, "gamma": 90.0}}}, "values": {"surface_energy_J_per_m2": null, "ionisation_energy_eV": 3.11, "electron_affinity_eV": 2.22, "ionisation_energy_hse06_eV": 3.2, "electron_affinity_hse06_eV": 1.77, "gap_at_face_eV": 0.89, "tensile_surface_stress_averaged_over_directions_N_per_m": -0.6, "outer_atoms_move_out_from_slab_middle_A": {"Gd": -0.42}, "moment_within_spheres_of_topmost_atoms_μB": {"Gd": 6.81, "Mo": 0.42}, "their_moment_within_spheres_in_the_crystal_μB": {"Gd": 6.87, "Mo": 0.45}}, "ground_state": {"method": "r²SCAN+U", "program": "dft", "energy_above_hull_meV_per_atom": 116, "magnetic_order": "antiferromagnetic"}, "notes_on_the_results": {"notes": ["Shaken and relaxed in DFT, the crystal would itself distort in this face's cell. That may have lowered the surface energy by up to 0.09 J/m², so it isn't given as a value. The slab's free planes may have distorted too, so its other values are less sure.", "In HSE06 the crystal and the slab may have their open shells in different states, so its band edges are less sure.", "In the slab's middle, the orbitals that have a U started from the crystal's own filling. Near its faces they went on from a thinner slab's, which had started from that too. The free atoms were slightly shaken. Some or all of the outer Mo ions ended in another filling than the crystal's. The outer ions' other fillings weren't searched, and one may lie lower."]}, "run_times": {"this_property": ["The learned potential PET-OMat, first guess at the structure, which DFT may not use (24 atoms): 10 s on 4 vCPUs (AMD EPYC).", "The learned potential PET-OMat, screening and relaxations of candidate slabs, 4 runs: from 2.2 min (at most 96 atoms, 1 face) to 7.3 min (at most 200 atoms, 6 faces) on 16 vCPUs, summing to 18 min.", "r²SCAN+U relaxation in a fixed cell, 11 runs (spin-polarised): from 2.5 min (24 atoms, 84 k-points, 8 steps) to 19 min (120 atoms, 12 k-points, cell with vacuum, 10 steps) on 16 vCPUs, summing to 72 min.", "r²SCAN+U single point, 15 runs (spin-polarised): from 15 s (24 atoms, 100 k-points) to 4.4 min (120 atoms, 12 k-points, cell with vacuum) on 16 vCPUs, summing to 23 min.", "r²SCAN+U single point with band energies, 5 runs (spin-polarised): from 9 s (24 atoms, 54 k-points, bands at 1 k-point) to 8.9 min (120 atoms, 12 k-points, bands at 17 k-points, cell with vacuum) on 16 vCPUs, summing to 23 min.", "r²SCAN+U single point with band energies (24 atoms, 3×3×3 k-mesh, bands at 1 k-point, spin-polarised): 15 s on 4 vCPUs (AMD EPYC).", "HSE06 single point with band energies (24 atoms, 3×3×3 k-mesh, bands at 2 k-points, spin-polarised): 35 s on 16 vCPUs (AMD EPYC).", "HSE06 single point, unfinished, 3 runs (48 atoms, spin-polarised, cell with vacuum): from 5.0 h (6 k-points) to 10 h (9 k-points) on 16 vCPUs (AMD EPYC), summing to 20 h.", "HSE06 single point, with its SCF unconverged, 2 runs (48 atoms, 6 k-points, spin-polarised, cell with vacuum): 16 to 23 min each on 16 vCPUs (AMD EPYC).", "HSE06 single point (72 atoms, 6 k-points, spin-polarised, cell with vacuum): 1.9 h on 32 vCPUs (AMD EPYC).", "Together these used 428 vCPU-hours.", "These runs were for 4 cuts of its faces together."]}}